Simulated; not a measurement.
{"formula": "BaGdCo2O5", "space_group": "P4/mmm", "property": "Mössbauer parameters", "of": {"nucleus": "155Gd"}, "method": {"name": "r²SCAN", "program": "dft", "known_error": "In our tests its isomer shifts missed 17 measured ones by 0.02 mm/s on average, of a range of 0.7."}, "notes": ["The parameters are for atoms at rest. Velocities are for the γ ray of 86.5 keV. They are calculated without the U, on the structure and in the magnetic order that r²SCAN+U gave. The coupling is eQVzz, for the ground level's tabulated quadrupole moment Q of +1270 mb (Stone, IAEA, INDC(NDS)-0833, 2021).", "The isomer shift is against a source in SmPd₃, from the density at the nucleus by a straight line that is fitted to the measured shifts of 17 sites. Thirteen of those sites are in closely related silicides, and none is in an oxide. In our tests on three metals, Vzz was 0.4 to 1.6 times the measured one.", "Spin–orbit coupling is left out, which can move the gradients at and beside Gd. In our tests it moved some heavy elements' by next to nothing, and Bi's in Bi₂Se₃ by over half.", "The gradients are those of the magnetic state, whose order, uneven filling of the orbitals or slight distortion can give a site a gradient or an asymmetry that the structure's symmetry forbids.", "The remaining notes are on the crystal's structure and ground state.", "r²SCAN+U can choose the wrong magnetic order, or give one to a crystal that really has none."], "caution": "The crystal's structure or ground state is in some doubt; see the notes after the results.", "structure": {"cell": {"a": 3.896, "c": 7.576}, "sites": [["Ba", "1a", 0, 0, 0], ["Gd", "1b", 0, 0, 0.5], ["Co", "2h", 0.5, 0.5, 0.2599], ["O", "1c", 0.5, 0.5, 0], ["O", "4i", 0, 0.5, 0.3097]], "relaxed_in": "r²SCAN+U (U = 2.3 eV on Co)", "starting_structure": "a calculated one from the Materials Project"}, "values": {"sites": {"Gd": {"isomer_shift_mm_per_s": 0.55, "quadrupole_coupling_mm_per_s": -1.73, "Vzz_1e21_V_per_m2": -3.93, "asymmetry": 0.03, "Vzz_axis": "along c"}}}, "ground_state": {"method": "r²SCAN+U", "program": "dft", "energy_above_hull_meV_per_atom": 27, "magnetic_order": "ferrimagnetic", "kind_of_order_is_decided_in_this_method": false}, "notes_on_the_results": {"notes": ["No hyperfine field is given, since in our tests at Eu and Gd its contact part was 3 to 8 times the whole measured field.", "The remaining notes are on the crystal's structure and ground state.", "The magnetic order is undecided, since the lowest states are too close to rank with confidence.", "The magnetic order is in doubt, since the runs that ranked the orders may have filled the orbitals differently.", "The electrons with a U may settle in several states, and this is the lowest that a search found in this cell.", "The crystal comes out as a metal with its U, which suits insulators: a U favours moments, and an order of charges or orbitals that would open a gap can be missed."]}, "run_times": {"this_property": ["r²SCAN single point (9 atoms, 72 k-points, spin-polarised): 59 s on 4 vCPUs (AMD EPYC).", "r²SCAN single point (9 atoms, 784 k-points, spin-polarised): 2.1 min on 16 vCPUs (AMD EPYC).", "r²SCAN single point with electric field gradients, 2 runs (9 atoms, spin-polarised): 4.4 min (1,536 k-points) and 10 min (3,388 k-points) on 16 vCPUs (AMD EPYC).", "Together these used 4.5 vCPU-hours."]}}